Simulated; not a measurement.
{"formula": "Zr3Pt3In2Al", "space_group": "Amm2", "property": "optical response and colour of a metal", "method": {"name": "r²SCAN", "program": "dft", "known_error": "In our tests on 21 metals, its reflectance near 633 nm missed the measured one by 4 percentage points in the median, but by 19 to 28 in copper, TiN and AuAl₂, and in an earlier test by 38 in VN."}, "notes": ["The spectrum is that of independent particles, without local fields or spin–orbit coupling. The free electrons' damping isn't calculated, but taken as 0.1 eV. The transitions between bands are smeared by 0.1 eV, and their lifetimes, which would smooth peaks and dips, are left out.", "A reflectance is a flat surface's at normal incidence, and the colour is that of its mirror reflection in daylight. They and ε are means over polarisations. The film is free-standing and has that mean ε, and the sunlight is AM1.5G. The sphere is far smaller than the wavelength, and a value for a range is a mean over photon energy.", "The lowest plasmon is taken as the first energy at which ε₁ rises through zero with an ε₂ under 2, or under 5 if that zero is sharp. The strongest peak of energy loss can lie far higher. Over 8 eV ε₁ often grazes zero, so the plasmon can be many eV wide, and another zero could have counted. Its energy hasn't been tested against measurement."], "caution": "Some of these results are doubtful; see the notes after them.", "values": {"unscreened_plasma_energy_of_free_electrons_eV": 3.01, "least_unscreened_plasma_energy_over_polarisations_eV": 0.83, "polarisation_of_plasmon_and_onset": "along a", "lowest_plasmon_eV": 14.76, "interband_onset_eV": null, "reflectance_percent": {"450 nm": 50, "550 nm": 57, "633 nm": 57, "650 nm": 56}, "permittivity_at_633_nm": {"ε1": 9.3, "ε2": 32}, "interband_ε2": {"0.5 eV": 8.6, "0.75 eV": 17, "1 eV": 27, "1.25 eV": 26, "1.5 eV": 24, "2 eV": 31, "3 eV": 14, "5 eV": 12}, "colour_CIELAB": {"L*": 80, "a*": -1, "b*": 6, "C*": 6}, "sunlight_absorbed_by_an_opaque_piece_percent": 45, "daylight_through_a_10_nm_film_percent": 17, "width_of_hyperbolic_range_eV": 0.43, "absorption_of_a_small_sphere_in_water_um2_per_um3": {"400 to 700 nm": 13, "700 to 1350 nm": 3.9}, "mean_interband_ε2_from_800_to_2500_nm": 21}, "structure": {"cell": {"a": 3.68, "b": 12.815, "c": 7.256}, "sites": [["Zr", "2a", 0, 0, 0], ["Zr", "4d", 0, 0.1955, 0.387], ["Pt", "2a", 0, 0, 0.5699], ["Pt", "4e", 0.5, 0.1602, 0.1068], ["In", "4e", 0.5, 0.1324, 0.7264], ["Al", "2b", 0.5, 0, 0.3328]], "relaxed_in": "r²SCAN", "starting_structure": "a calculated one from the Open Quantum Materials Database"}, "ground_state": {"method": "r²SCAN", "program": "dft", "energy_above_hull_meV_per_atom": 0, "magnetic_order": "none"}, "notes_on_the_results": {"notes": ["The free electrons' plasma energy is 3.01 eV (5.1 along a, 0.8 along b and 0.9 along c). The plasmon is given for light polarised along a, where the crystal conducts best. That polarisation's ε₁ first rises through zero at 1.01 eV, but with an ε₂ of 18 that is too damped to count as a plasmon. The lowest zero that is sharp, or has little loss, is the plasmon at 14.76 eV.", "Up to 8 eV, the mean ε₂ of the transitions between bands has local peaks of 27 at 1.1 eV and 32 at 2.0 eV. For light polarised along a, the ε₂ of the transitions between bands is already over 1 at 0.3 eV, the lowest energy that is looked at, so no onset is given. A clear window, in which it stays under 1 just above the plasmon, is looked for only where the plasmon lies under 5 eV.", "At 633 nm, depending on the polarisation, it reflects 54% along a, 59% along b and 59% along c, a contrast of 6 points by the unrounded values.", "The absorption of a small sphere of it in water has no strong, clear peak between 0.5 and 5 eV, but rises to 44 μm² per μm³ by 5 eV. The sphere's plasmon needs ε₁ near −3.5 and a small ε₂.", "From 0.3 eV, the lowest energy that is looked at, to 0.73 eV the crystal is hyperbolic: ε₁ is negative for one polarisation and positive for another, and in both larger in size than ε₂. The loss matters least at 0.38 eV, where ε is −136 + 48i along a, 39 + 8.3i along b and 38 + 4.7i along c. Its upper end is set by the negative ε₁, and just beyond it ε is −16 + 17i along a.", "Its free electrons move almost only along one direction. Such a metal often opens a gap by a Peierls distortion, which needs a larger cell or less symmetry than the relaxation allows."]}, "run_times": {"this_property": ["r²SCAN single point with independent-particle optics (9 atoms, 336 k-points, 84-point k-mesh for the optics, 141 bands, k·p interpolation between the k-points): 2.5 min on 4 vCPUs (AMD EPYC)."]}}